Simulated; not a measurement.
{"formula": "InGeIrO6", "space_group": "P-31c", "property": "Mössbauer parameters", "of": {"nucleus": "193Ir"}, "method": {"name": "r²SCAN", "program": "dft", "known_error": "These runs use the DFT code's usual PAW data, as the ground state did."}, "notes": ["The hyperfine field rests on the calculated magnetic order, leaves out its orbital and dipolar parts, which can be as large, and isn't given as a value. It has hardly been tested at this nucleus, and may be several times off.", "Spin–orbit coupling is left out, which can move the gradients at and beside In and Ir. In our tests it moved some heavy elements' by next to nothing, and Bi's in Bi₂Se₃ by over half.", "The gradients are those of the magnetic state, whose order, uneven filling of the orbitals or slight distortion can give a site a gradient or an asymmetry that the structure's symmetry forbids.", "The gradient at Ir depends on how its open d shell is filled, which spin–orbit coupling, left out here, can change. In our tests on four salts of Fe with nearly degenerate d orbitals, the splittings were mostly 1.6 to 3 times too large.", "The remaining notes are on the crystal's structure and ground state.", "The magnetic orders were compared without spin–orbit coupling, which is strong on Ir, and can change which is lowest.", "r²SCAN can choose the wrong magnetic order, or give one to a crystal that really has none."], "caution": "The crystal's structure or ground state is in some doubt; see the notes after the results.", "values": {"sites": {"Ir": {"isomer_shift_mm_per_s": -0.16, "quadrupole_splitting_mm_per_s": 1.26, "Vzz_1e21_V_per_m2": 8.17, "asymmetry": 0, "Vzz_axis": "along c", "contact_hyperfine_field_T": null}}}, "structure": {"cell": {"a": 5.054, "c": 9.058}, "sites": [["In", "2b", 0, 0, 0], ["Ge", "2c", "1/3", "2/3", 0.25], ["Ir", "2d", "2/3", "1/3", 0.25], ["O", "12i", 0.0095, 0.3615, 0.1367]], "relaxed_in": "r²SCAN", "starting_structure": "a calculated one from the Alexandria database"}, "ground_state": {"method": "r²SCAN", "program": "dft", "energy_above_hull_meV_per_atom": 37, "magnetic_order": "antiferromagnetic"}, "notes_on_the_results": {"notes": ["The parameters are for atoms at rest. Velocities are for the γ ray of 73 keV. The splitting has the sign of eQVzz, for the ground level's tabulated quadrupole moment Q of +751 mb (Stone, IAEA, INDC(NDS)-0833, 2021).", "At Ir the calculation gives a contact hyperfine field of size 47.2 T.", "By Löwdin's projections in the DFT code, Ir's d orbitals hold 6.78 electrons, and dxy + dx²−y² − (dxz + dyz)/2 − dz² is −0.06, with z along the axis of Vzz. These counts move charge from anions to cations, so they compare only between sites with like neighbours, and to about 0.03 electron. A positive imbalance makes Vzz more positive, but uneven p orbitals, which aren't counted, often outweigh it.", "The isomer shift is against Ir metal, from the density at the nucleus by a straight line that is fitted to the measured shifts of 7 sites. So few sites make the known error itself unsure, and five of them are complex ions, which we calculated in salts of our own choice.", "The remaining notes are on the crystal's structure and ground state.", "Without a U, the gap in r²SCAN of a compound with moments on an open d shell can be several times too narrow.", "By the formula's charges, its Ir has four 5d electrons, and in an octahedron spin–orbit coupling usually leaves such an ion with no moment (J = 0). So the real crystal may well have no moments on Ir, and no order of them. In our tests K₂OsBr₆ and Ba₂YIrO₆ kept their moments even with the coupling, though both are really non-magnetic (Warzanowski et al., doi:10.1103/PhysRevB.108.125120, 2023; and Hammerath et al., arXiv:1707.06027, 2017).", "We don't give the band gap with spin–orbit coupling, which is in doubt."]}, "run_times": {"this_property": ["r²SCAN single point with electric field gradients (18 atoms, 600 k-points, spin-polarised): 5.5 min on 4 vCPUs (Intel Xeon).", "r²SCAN single point (18 atoms, 600 k-points, spin-polarised): 50 s on 16 vCPUs (AMD EPYC).", "Together these used 35 vCPU-minutes."]}}